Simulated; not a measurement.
{"formula": "Ca5Pd2In", "space_group": "I4/mcm", "property": "surface energy and work function", "of": {"face": "(1 1 0)", "terminations": ["2 Ca, with Ca2In2 at 0.90 Å beneath it as cut", "Pd, with Ca4Pd2 at 1.38 Å beneath it as cut"]}, "method": {"name": "r²SCAN on a slab", "program": "dft", "known_error": "In our r²SCAN tests, work functions were 0.2 eV too low on average and up to 0.7 (37 faces of 16 crystals), and five elements' mean surface energies within 21% of measurement; compounds' are untested."}, "notes": ["The surface stress is rough: in our test on one face of a metal, it went from 0.8 to 1.9 N/m with the mesh and the thickness.", "The cut breaks 12.4 Ca–Pd (3.04 to 3.13 Å), 7.4 Ca–Ca (3.54 to 3.79 Å) and 4.9 Ca–In (3.37 Å) bonds per nm², for the two new faces together.", "The slab's two sides differ, so its energy and stress are their means, and any pair of numbers is in the order of the terminations.", "The slab is bare and stoichiometric. A learned potential (PET-OMat) chose its cut and starting positions, from which r²SCAN relaxed it, with its middle held. A reconstruction may have been missed, and no other thickness was tried."], "structure": {"cell": {"a": 7.904, "c": 14.469}, "sites": [["Ca", "4c", 0, 0, 0], ["Ca", "16l", 0.1694, 0.6694, 0.1363], ["Pd", "8h", 0.3762, 0.8762, 0], ["In", "4a", 0, 0, 0.25]], "relaxed_in": "r²SCAN", "starting_structure": "a calculated one from the Alexandria database", "slab": {"atoms": 32, "thickness_A": 11.2, "surface_cell": {"a": 9.14, "b": 9.14, "gamma": 104.6}}}, "values": {"mean_surface_energy_J_per_m2": 0.82, "work_function_eV": [2.97, 3.26], "mean_tensile_surface_stress_averaged_over_directions_N_per_m": 0.2, "outer_atoms_move_out_from_slab_middle_A": [{"Ca": -0.12}, {"Pd": -0.18}]}, "ground_state": {"method": "r²SCAN", "program": "dft", "energy_above_hull_meV_per_atom": 0, "magnetic_order": "none"}, "notes_on_the_results": {"notes": ["Another cut of this face gives 0.84 J/m², as the mean of its two sides.", "Another cut of this face gives 0.82 J/m²."]}, "run_times": {"this_property": ["The learned potential PET-OMat, first guess at the structure, which DFT may not use (16 atoms): 10 s on 4 vCPUs (AMD EPYC).", "The learned potential PET-OMat, screening and relaxations of candidate slabs, 3 runs (at most 112 atoms): from 71 s (1 face) to 3.7 min (13 faces) on 16 vCPUs (AMD EPYC), summing to 6.1 min.", "r²SCAN relaxation in a fixed cell, 7 runs (cell with vacuum): from 36 s (32 atoms, 16 k-points, 5 steps) to 1.7 min (64 atoms, 12 k-points, 4 steps) on 16 vCPUs, summing to 6.9 min.", "r²SCAN single point, 11 runs: from 32 s (32 atoms, 49 k-points, cell with vacuum) to 2.5 min (32 atoms, 240 k-points) on 16 vCPUs, summing to 13 min.", "Together these used 6.9 vCPU-hours.", "These runs were for 7 cuts of its faces together."]}}